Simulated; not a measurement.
{"material": "amorphous Sb₅₂Sn₁₂Te₃₆", "family": "selector and phase-change alloys", "design": {"base": "Sb", "second": "Sn", "second_percent": 12, "third": "Te", "third_percent": 36, "fourth": null, "fourth_percent": 0}, "nominal_atomic_percent": {"Sb": 52.0, "Sn": 12.0, "Te": 36.0}, "method": "One cell of this glass, which learned potentials quenched from the melt and DFT then relaxed. One cell's values scatter about the glass's. The melts were cooled under a load, which was chosen to bring six trial glasses near their measured densities. So fast a quench leaves more disorder than a real glass has, and the composition may really crystallise or unmix. VASP then calculated the cells in r²SCAN+rVV10 at one k-point, without spin. A learned potential proposes how the ions follow a strain or a field, and directions in which it slides are pinned. That can leave one cell's modulus a fifth too high. The moduli are Voigt's averages, an upper bound. Neighbours are counted within 0.4 Å of the sum of their covalent radii but not across four-membered rings, and their means are over the atoms. The mean bond length averages each kind of bond's median. The formation energy is from the elements' crystals and molecules, with no correction. The electrons' responses are plain r²SCAN's. The spectrum is of independent electrons on a finer mesh, with the empty bands raised by HSE06's shift. Tauc's line is fitted where α is 100,000 to 400,000 per cm. The index is at 1550 nm, from that spectrum alone. The index leaves out the defects' absorption, below the Tauc gap or under 0.25 eV in r²SCAN. A nearly gapless cell's index can be a fifth from the others'.", "check_against_measurements": {"summary": "Against measurements on chalcogenide films and glasses, this method's mean error, and its root-mean-square error in a change, were: density 3% low and 4% (32 cases, and 1 with no value); Young's modulus 14% low and 20% (32 cases); index 7% high and 11% (18 cases); dielectric constant κ 4% high and 24% (8 cases, and 2 with no value); Tauc gap 22% low and 29% (27 cases). Over amorphous materials of all sorts, they were 1% high and 2% for 50 bond lengths, and 1% high and 13% for 53 coordination numbers. Between like materials the Tauc gap did no better than predicting no change. There were too few cases to judge dielectric constant κ. No formation energy or thermal conductivity was compared.", "properties": {"density": {"bar": "met", "least_change_taken_as_resolved": "10%"}, "Young's modulus": {"bar": "missed, with an error in a change of 20%, against a bar of 13% and 44% for predicting no change", "least_change_taken_as_resolved": "22%"}, "refractive index": {"bar": "missed, with an error in a change of 11%, against a bar of 3.5% and 22% for predicting no change", "least_change_taken_as_resolved": "13%"}, "mean bond length": {"bar": "missed, with an error in a change of 2.7% among films, against a bar of 2% and 22% for predicting no change", "least_change_taken_as_resolved": "4%"}, "mean coordination number": {"bar": "missed, with an error in a change of 13% (15% among films), against a bar of 10% and 69% for predicting no change", "least_change_taken_as_resolved": "17%"}}, "failed": {"Tauc gap, between like materials": "an error in a change of 29%, against a bar of 9% and 24% for predicting no change"}}, "atoms_in_the_cell": {"Sb": 52, "Sn": 12, "Te": 36}, "density_g_per_cm3": 6.107, "youngs_modulus_gpa": 28.626, "mean_coordination": 3.0, "mean_bond_length_angstrom": 2.932, "formation_energy_ev_per_atom": 0.021, "bulk_modulus_gpa": 22.702, "shear_modulus_gpa": 11.097, "failures": [], "structure_from_the_learned_potential": {"cubic_cell_side_angstrom": 14.82, "positions_angstrom": {"Sb": [[8.456, 4.645, 8.827], [13.664, 1.934, 6.816], [9.477, 6.55, 10.65], [14.643, 6.524, 5.784], [9.123, 1.823, 6.811], [14.0, 5.836, 3.025], [1.902, 4.12, 3.715], [14.712, 12.488, 2.144], [10.077, 10.053, 0.968], [2.566, 11.04, 1.933], [11.05, 3.522, 8.244], [5.878, 5.497, 2.864], [3.4, 7.194, 0.251], [0.321, 4.337, 7.707], [1.015, 11.991, 8.628], [12.539, 9.944, 6.799], [3.506, 4.754, 11.833], [3.952, 12.866, 0.161], [6.961, 9.67, 9.581], [0.364, 12.729, 5.007], [14.09, 0.643, 9.871], [4.883, 9.196, 1.723], [14.312, 9.577, 9.041], [11.606, 1.952, 10.698], [2.718, 3.518, 6.41], [8.149, 1.637, 3.518], [3.971, 6.213, 6.462], [4.379, 2.969, 2.866], [8.306, 6.522, 6.618], [7.856, 11.929, 12.496], [13.379, 3.97, 11.775], [0.574, 8.043, 1.642], [3.801, 14.665, 3.543], [4.817, 13.035, 7.59], [0.043, 9.657, 5.202], [6.054, 13.608, 2.001], [3.376, 2.507, 0.214], [7.195, 13.007, 9.225], [6.581, 7.395, 11.345], [1.859, 0.248, 1.202], [3.129, 12.002, 4.564], [1.268, 0.682, 5.713], [13.422, 9.903, 2.741], [11.196, 5.091, 13.406], [0.352, 1.737, 3.235], [11.135, 9.906, 11.687], [12.053, 7.066, 6.865], [12.71, 3.151, 4.343], [1.481, 7.576, 8.341], [10.3, 5.115, 4.84], [1.936, 12.536, 11.354], [14.173, 2.413, 14.126]], "Sn": [[8.601, 6.312, 0.041], [3.204, 9.883, 7.376], [11.556, 13.681, 13.542], [11.042, 0.981, 3.409], [3.412, 0.774, 12.08], [8.756, 9.534, 4.712], [5.337, 2.513, 8.727], [9.144, 1.128, 13.681], [3.647, 8.708, 12.414], [10.733, 14.446, 7.757], [8.029, 13.451, 4.689], [14.135, 8.801, 12.127]], "Te": [[4.816, 5.941, 9.559], [3.499, 7.191, 3.761], [5.723, 5.548, 14.579], [12.636, 14.486, 1.46], [12.607, 6.378, 9.556], [6.299, 4.665, 5.744], [9.707, 8.844, 8.96], [7.889, 0.996, 9.284], [5.553, 2.762, 11.695], [1.267, 4.418, 0.072], [8.816, 8.897, 13.15], [7.821, 8.248, 2.187], [10.583, 11.472, 3.463], [1.421, 7.018, 11.138], [8.974, 12.161, 7.174], [3.392, 0.193, 9.067], [6.963, 1.425, 0.879], [12.045, 13.981, 5.286], [12.463, 10.966, 14.172], [10.283, 12.529, 10.95], [11.824, 3.262, 0.678], [1.705, 2.873, 10.708], [5.807, 0.293, 5.92], [5.948, 8.777, 7.087], [13.624, 7.118, 14.463], [5.502, 10.599, 14.035], [13.205, 12.987, 8.818], [6.332, 11.209, 4.15], [14.525, 14.217, 12.432], [8.745, 4.283, 2.507], [11.407, 7.243, 3.301], [6.787, 14.563, 12.399], [8.77, 3.817, 12.543], [4.053, 10.665, 10.09], [1.418, 10.494, 13.328], [8.896, 12.533, 0.261]]}}, "structure_relaxed_by_dft": {"cubic_cell_side_angstrom": 14.975, "positions_angstrom": {"Sb": [[8.581, 4.721, 8.947], [13.812, 2.017, 6.788], [9.586, 6.657, 10.747], [0.077, 6.549, 5.809], [9.124, 1.813, 6.869], [14.145, 5.839, 3.14], [1.971, 4.144, 3.607], [14.938, 12.558, 2.046], [10.219, 10.238, 0.959], [2.711, 11.138, 1.962], [11.154, 3.46, 8.317], [5.959, 5.504, 2.856], [3.259, 7.255, 0.287], [0.35, 4.35, 7.701], [0.921, 12.15, 8.43], [12.787, 10.017, 6.784], [3.498, 4.796, 11.987], [4.167, 12.928, 0.222], [7.27, 9.697, 9.5], [0.314, 12.791, 4.963], [14.144, 0.611, 10.026], [4.873, 9.186, 1.798], [14.516, 9.708, 9.092], [11.655, 1.898, 10.752], [2.717, 3.444, 6.343], [8.313, 1.814, 3.302], [4.046, 6.17, 6.526], [4.49, 2.945, 2.956], [8.374, 6.593, 6.718], [7.908, 12.039, 12.808], [13.437, 3.875, 11.944], [0.488, 7.989, 1.597], [3.737, 14.775, 3.607], [4.931, 13.333, 7.583], [0.084, 9.78, 5.103], [6.164, 13.71, 2.182], [3.651, 2.4, 0.27], [7.17, 13.284, 9.423], [6.782, 7.559, 11.379], [1.987, 0.158, 1.168], [3.12, 12.1, 4.652], [1.353, 0.679, 5.671], [13.587, 9.983, 2.634], [11.212, 4.931, 13.583], [0.387, 1.738, 3.18], [11.449, 10.385, 11.825], [12.484, 7.118, 6.954], [12.854, 3.152, 4.344], [1.671, 7.789, 8.675], [10.706, 5.415, 5.264], [1.978, 12.548, 11.183], [14.266, 2.228, 14.279]], "Sn": [[8.651, 6.307, 0.061], [3.385, 10.138, 8.143], [11.565, 14.064, 13.855], [11.168, 0.985, 3.448], [3.172, 0.73, 11.997], [8.808, 9.645, 4.653], [5.305, 2.609, 8.906], [8.977, 1.032, 13.351], [3.451, 8.757, 12.597], [10.828, 14.654, 7.9], [8.214, 13.728, 4.876], [14.107, 8.724, 12.3]], "Te": [[4.972, 5.983, 9.756], [3.527, 7.222, 3.939], [5.736, 5.666, 14.792], [12.862, 14.567, 1.584], [12.793, 6.329, 9.604], [6.431, 4.663, 5.822], [9.945, 8.851, 8.918], [7.894, 1.118, 9.362], [5.428, 2.632, 11.889], [1.541, 4.247, 14.926], [9.228, 9.122, 13.144], [7.982, 8.419, 2.084], [10.723, 11.539, 3.529], [1.23, 6.919, 11.379], [8.995, 12.392, 7.364], [3.362, 0.267, 9.002], [7.197, 1.363, 0.731], [12.107, 14.166, 5.411], [12.597, 11.317, 14.313], [10.201, 12.968, 11.249], [11.665, 2.877, 0.478], [1.68, 2.996, 10.683], [5.931, 0.396, 5.943], [5.876, 8.888, 7.175], [13.604, 7.081, 14.64], [5.523, 10.502, 14.252], [13.213, 13.073, 9.092], [6.453, 11.475, 4.21], [14.454, 14.618, 12.684], [8.851, 4.53, 2.642], [11.622, 7.325, 3.325], [6.443, 14.546, 12.563], [8.722, 3.911, 12.597], [4.459, 11.257, 10.61], [1.25, 10.658, 13.27], [8.911, 12.725, 0.423]]}}, "run_times": ["melt and quench on a learned NEP in LAMMPS, and an anneal on PET-MAD-S 1.6, 6 runs (100 atoms): 764 to 1,470 s each on 4 vCPUs (AMD EPYC, Intel Xeon).", "r²SCAN+rVV10 relaxation in VASP, 5 runs (100 atoms): 714 to 1,525 s each on 16 vCPUs (AMD EPYC, Intel Xeon).", "a step, with no result, 3 runs: 63 to 68 s each on 16 vCPUs (AMD EPYC, Intel Xeon).", "r²SCAN+rVV10 elastic constants in VASP, 5 runs (100 atoms): 915 to 2,004 s each on 16 vCPUs (AMD EPYC, Intel Xeon).", "HSE06 levels in VASP, 3 runs (100 atoms): 226 to 306 s each on 16 vCPUs (AMD EPYC, Intel Xeon).", "r²SCAN optical spectrum in VASP, 3 runs (100 atoms): 426 to 693 s each on 16 vCPUs (AMD EPYC, Intel Xeon)."]}